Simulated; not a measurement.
{"formula": "MgCd3Te4", "space_group": "I-42m", "property": "surface energy and band edges", "of": {"face": "(0 0 1)", "termination": "half a plane of Cd, with 2 Te at 1.64 Å beneath it as cut"}, "method": {"name": "r²SCAN+rVV10 on a slab, with HSE06 for the band edges that are marked so", "program": "dft", "known_error": "In our tests on ten faces, ionisation energies were on average 0.4 eV off in HSE06 and 0.8 in r²SCAN, and up to 1.1 and 1.7 too low (MgO), and seven faces' affinities 0.3 and 0.4 eV off on average, and up to 0.9 and 1.2; the surface energy is untested."}, "notes": ["The cut leaves half of one plane on each side, and a face that ends in a whole plane can have very different values.", "The cut breaks 9.5 Cd–Te (2.82 Å) bonds per nm², for the two new faces together.", "The slab is bare and stoichiometric. A learned potential (PET-OMat) chose its cut and starting positions, from which r²SCAN+rVV10 relaxed it, with its middle held. A reconstruction may have been missed.", "The remaining notes are on the crystal's structure and ground state.", "The gap in r²SCAN+rVV10 is typically 20 to 30% too narrow, by our tests.", "With spin–orbit coupling a gap in r²SCAN+rVV10 is usually too narrow, so it needn't be nearer the real one than the gap without."], "caution": "Some of these results are doubtful; see the notes after them.", "values": {"surface_energy_J_per_m2": 0.46, "ionisation_energy_eV": 5.55, "electron_affinity_eV": 3.9, "ionisation_energy_hse06_eV": 5.75, "electron_affinity_hse06_eV": 3.74, "gap_at_face_eV": 1.64, "tensile_surface_stress_averaged_over_directions_N_per_m": 0.1, "outer_atoms_move_out_from_slab_middle_A": {"Cd": -1.51}}, "structure": {"cell": {"a": 6.497, "c": 12.993}, "sites": [["Mg", "2a", 0, 0, 0], ["Cd", "2b", 0, 0, 0.5], ["Cd", "4d", 0, 0.5, 0.25], ["Te", "8i", 0.2472, 0.2472, 0.1237]], "relaxed_in": "r²SCAN+rVV10", "starting_structure": "a calculated one from the Alexandria database", "slab": {"atoms": 24, "thickness_A": 19.5, "surface_cell": {"a": 6.5, "b": 6.5, "gamma": 90.0}}}, "ground_state": {"method": "r²SCAN+rVV10", "program": "dft", "energy_above_hull_meV_per_atom": 2, "magnetic_order": "none"}, "notes_on_the_results": {"notes": ["Relaxing moves Cd atoms by up to 1.5 Å, so the values are of a face that has rearranged, and may no longer end as it was cut.", "The values leave out spin–orbit coupling, which takes the crystal's gap from 1.64 to 1.38 eV, and can move both band edges."]}, "run_times": {"this_property": ["The learned potential PET-OMat, first guess at the structure, which DFT may not use (8 atoms): 8 s on 4 vCPUs (Intel Xeon).", "The learned potential PET-OMat, screening and relaxations of candidate slabs, 3 runs (at most 128 atoms): from 25 s (1 face) to 4.4 min (13 faces) on 16 vCPUs, summing to 5.3 min.", "r²SCAN+rVV10 single point, 6 runs (cell with vacuum): from 15 s (24 atoms, 9 k-points) to 81 s (64 atoms, 8 k-points) on 16 vCPUs (AMD EPYC), summing to 3.6 min.", "r²SCAN+rVV10 single point, 7 runs: from 7 s (8 atoms, 54 k-points) to 33 s (16 atoms, 16 k-points, cell with vacuum) on 4 vCPUs (AMD EPYC), summing to 1.9 min.", "r²SCAN+rVV10 relaxation in a fixed cell, 6 runs (cell with vacuum): from 15 s (16 atoms, 9 k-points, 6 steps) to 68 s (64 atoms, 3 k-points, 5 steps) on 16 vCPUs (AMD EPYC), summing to 3.4 min.", "r²SCAN+rVV10 single point with band energies, 3 runs (cell with vacuum): from 33 s (24 atoms, 16 k-points, bands at 16 k-points) to 3.1 min (64 atoms, 8 k-points, bands at 10 k-points) on 16 vCPUs (AMD EPYC), summing to 4.7 min.", "r²SCAN+rVV10 single point with band energies (8 atoms, 32 k-points, bands at 1 k-point): 5 s on 4 vCPUs (AMD EPYC).", "HSE06 single point with band energies (8 atoms, 32 k-points, bands at 1 k-point): 31 s on 16 vCPUs (AMD EPYC).", "HSE06 single point, 2 runs (4 k-points, cell with vacuum): 3.6 min (16 atoms) and 8.2 min (24 atoms) on 16 vCPUs (AMD EPYC).", "HSE06 single point (40 atoms, 2 k-points, cell with vacuum): 12 min on 32 vCPUs (AMD EPYC).", "Together these used 14 vCPU-hours.", "These runs were for 3 cuts of its faces together."]}}